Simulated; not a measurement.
{"formula": "PrZn11", "space_group": "I4_1/amd", "property": "Bader charges", "method": {"name": "r²SCAN, with Bader's analysis of the density", "program": "our DFT code", "known_error": "In our tests on ten compounds of lanthanides with 4f in the core, our DFT code's charge on the lanthanide was 0.03 to 0.08 e higher than VASP's, and no other element's differed by more."}, "notes": ["Sites are numbered by element in the order of the structure's list, and are given only where an element's atoms differ by 0.05 e or more.", "A Bader charge is not an oxidation state: in a salt it's usually smaller, and in an alloy it also counts how the atoms share the space.", "Our own script averages the atoms' charges, and gives any maximum of the density on a bond between two like atoms of a non-metal or metalloid to those atoms.", "Electrons between the atoms, as in an electride, count as an atom's unless the density has a maximum there.", "The remaining notes are on the crystal's structure and ground state.", "Pr is calculated as trivalent, with its 4f electrons held in the core, so their moment and levels are left out. Its PAW file is pslibrary's, regenerated with an added f projector that was set by agreement with VASP."], "caution": "The crystal's structure or ground state is in some doubt; see the notes after the results.", "structure": {"origin_choice": 2, "cell": {"a": 10.509, "c": 6.762}, "sites": [["Pr", "4a", 0, 0.75, 0.125], ["Zn", "4b", 0, 0.25, 0.375], ["Zn", "8d", 0, 0, 0.5], ["Zn", "32i", 0.1226, 0.0442, 0.1791]], "relaxed_in": "r²SCAN", "starting_structure": "a calculated one from the Materials Project"}, "values": {"mean_charges_e": {"Pr": 1.45, "Zn": -0.13}, "charges_of_unlike_sites_e": {"Zn1": -0.02, "Zn2": -0.14, "Zn3": -0.14}, "mean_basin_volumes_Å3": {"Pr": 21.3, "Zn": 15.0}}, "ground_state": {"method": "r²SCAN", "program": "our DFT code", "energy_above_hull_meV_per_atom": 0, "magnetic_order_without_4f_moments": "none"}, "notes_on_the_results": {"notes": ["The remaining notes are on the crystal's structure and ground state.", "Learned potentials relaxed some other structures of this formula and put them higher, and DFT didn't calculate them, so one may still be lower."]}, "run_times": {"this_property": ["Our DFT code, r²SCAN single point with Bader charges (24 atoms, 256 k-points): 27 s on 16 vCPUs (Intel Xeon)."]}}